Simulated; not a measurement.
{"formula": "ScMoFe4", "space_group": "F-43m", "property": "orbital make-up of the electronic states", "method": {"name": "r²SCAN, with Löwdin's projections of the states", "program": "our DFT code", "known_error": "In our tests on 61 crystals, our DFT code and VASP agreed within 0.05 eV on a centre and 1 point on a share nine times in ten, but another choice of orbitals often changes a share by 10 to 60% of itself, and typically moves a centre by 0.1 eV, or by 0.3 for an early metal's d and 0.7 for a metal's p."}, "notes": ["Our DFT code projects the states on free atoms' orbitals, made orthogonal by Löwdin's method, and our own script averages over energy, so counts and shares are approximate.", "A shell's centre is the mean energy of the middle 80% of its filled states, over all its element's atoms, and its marks are the means around their 10% and 90% points. Its count includes its share of the bonds, so a formally empty shell has one too.", "Energies are from the Fermi level, and states are counted down to −12 eV, or −17 for Sc 3d and Mo 4d. A shell may have gaps between its marks, so its centre is a mean and needn't be a level. Weight in a distant band can pull a mark far out, and the centre too.", "Densities of states are of both spins, and are converged to about 5%, except beside narrow peaks and in dips. Those at the Fermi level are averaged over about 0.1 eV, so beside a steep edge they take in its tail.", "The rest of the states lies in shells that aren't named, such as most elements' outer s, or in no orbital, as between the atoms. Most metals' empty p shells aren't projected on, so their neighbours' counts and shares take in part of that weight.", "The d shell of Sc is wide enough to take in part of the neighbours' states, so its weight in the filled states and at the Fermi level can be too high.", "The remaining notes are on the crystal's structure and ground state.", "r²SCAN puts the magnetic metals Cr, Fe and Co too low in energy beside many of their compounds, so one that has been made can seem unstable, most of all where that element is among its competing phases.", "r²SCAN can give a metal moments that are too large, or that the real one lacks, and can choose the wrong order."], "structure": {"cell": {"a": 6.902}, "sites": [["Sc", "4a", 0, 0, 0], ["Mo", "4c", 0.25, 0.25, 0.25], ["Fe", "16e", 0.6248, 0.6248, 0.6248]], "relaxed_in": "r²SCAN", "starting_structure": "a calculated one from the Alexandria database"}, "values": {"filled_shells": {"Sc 3d": {"electrons_per_atom": 1.9, "centre_eV": -2.12, "lower_mark_eV": -4.5, "upper_mark_eV": -0.5}, "Mo 4d": {"electrons_per_atom": 5.4, "centre_eV": -2.31, "lower_mark_eV": -4.3, "upper_mark_eV": -0.4}, "Fe 3d": {"electrons_per_atom": 6.7, "centre_eV": -2.6, "lower_mark_eV": -4.4, "upper_mark_eV": -0.9}}, "states_at_the_fermi_level_per_eV_per_atom": 1.1, "mean_states_per_eV_per_atom_in_ranges_from_the_fermi_level": {"−1.5 to 0 eV": 1.18, "−0.3 to 0 eV": 0.94, "0 to 0.3 eV": 1.24, "0 to 1.5 eV": 1.0}, "shares_at_the_fermi_level_percent": {"Mo 4d": 40, "Fe 3d": 40, "Sc 3d": 11, "the rest": 9}, "states_at_the_fermi_level_per_eV_per_atom_of_its_element": {"Sc 3d": 0.73, "Mo 4d": 2.65, "Fe 3d": 0.65}}, "ground_state": {"method": "r²SCAN", "program": "our DFT code", "energy_above_hull_meV_per_atom": 149, "magnetic_order": "ferrimagnetic"}, "notes_on_the_results": {"notes": ["Within 1.5 eV of the Fermi level the density of states, per eV and atom and averaged over about 0.1 eV, is highest (2.07) at −1.30 eV. It stays above half of that from −1.93 to −0.78 eV, which reaches beyond those 1.5 eV. Within 1.5 eV of the Fermi level it is lowest (0.30) at −0.55 eV."]}, "run_times": {"this_property": ["Our DFT code, r²SCAN single point with density of states (6 atoms, 9×9×9 k-mesh, 17×17×17 k-mesh for the density of states, spin-polarised): 57 s on 4 vCPUs (AMD EPYC)."]}}